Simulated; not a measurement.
{"material": "Re on CdS(10-10)", "family": "semiconductors under one contact", "design": {"semiconductor": "CdS", "face": "(10-10)", "contact": "Re"}, "name": "Re on CdS(10-10)", "semiconductor": "CdS", "semiconductor_face": "(10-10)", "contact": "Re", "contact_structure": "hcp", "contact_space_group": "P6_3/mmc", "spin": "none, so any magnetic order is left out", "terminating_element": null, "segregated_element": null, "method": "Periodic cells of alternating semiconductor and contact, each with two interfaces and its own orientation of the contact, which takes the strain. The learned potential PET-MAD chose each cell's endings and arrangement. Our DFT code then relaxed all but the semiconductor's middle in r²SCAN (PAW, 480 eV). A barrier joins r²SCAN's Fermi level to the bulk's HSE06 band edges through the electrostatic potential in that middle, with spin–orbit coupling in the valence edge. It and the interface energy are means of the cell's two interfaces. The interface energy is against the bulk semiconductor and the strained contact, whose strain energy is the learned potential's, at the chemical potentials given, which are in the middle of any range that is left free, and against the pure element for any added atoms. That with no reservoir has each cell at the potentials that favour it least, of those that the two crystals allow. A relaxation has settled once its forces are under 0.12 eV/Å and the next step promises under 0.03 eV, or once they are under 0.35 eV/Å and two steps have gained under 0.03 eV.", "check_against_measurements": {"summary": "The calculated electron barriers were compared with 84 published values, for cleanly laid metals and a few silicides on 16 semiconductors, and their difference between two semiconductors under one contact was 0.42 eV off (root mean square), or 0.38 eV without two partly finished cases. Diamond, SiC, GaN and ZnO were then set aside, as their barriers had been 0.6 to 1.2 eV off in separate checks of changing the contact, and on the other eleven it was 0.30 eV off, against 0.58 eV for predicting none, with barriers that were 0.16 eV too low on average, and nearly 0.4 eV on ZnS, ZnTe and CdTe. The difference between two contacts on one III–V crystal was worse than predicting none, and so was that between two nitrides or other such compounds on Si or Ge. On Ge, counting a later comparison, six of the seven contacts that were calculated under 0.35 eV measure 0.49 to 0.60. The ordered alloys, InAs, GaSb, AlSb, AlP, BP, BAs, BeTe, CdSe, the polar faces of CdS, compound contacts on any of these but Si and Ge, hole barriers, interface energies and the effect of changing the face are unchecked.", "properties": {"electron barrier": {"bar": "missed, with an error in a change of 0.42 eV, against a bar of 0.40 and 1.50 for predicting no change, once two partly finished cases are counted", "least_change_taken_as_resolved": "0.45 eV"}}, "failed": {"a barrier's change between two contacts on one III–V crystal": "an error in a change of 0.22 eV, against a bar of 0.40 and 0.17 for predicting no change", "a barrier's change between two nitrides or other such compounds on Si or Ge": "an error in a change of 0.36 eV, against a bar of 0.40 and 0.26 for predicting no change"}}, "notes": ["every interface is clean and at 0 K; the search lets the outer 3 to 4 Å of each crystal mix, which for a reactive metal can take up most or all of the contact, as that may be only 11 Å thick", "the search is short and can miss the lowest arrangement, and the barriers have no image lowering or band bending", "the k-mesh is shifted to leave out the zone's centre, so states at a band's very edge aren't sampled; a negative barrier means that the Fermi level lies in the band, and its size is rough", "VASP supplied the band edges' small steps from the k-mesh to the true extrema, and the spin–orbit shift"], "caution": "Some of these results are doubtful; see the notes after them.", "electron_barrier_eV": 0.06, "hole_barrier_eV": 2.11, "hse06_band_gap_eV": 2.16, "interface_energy_J_per_m2": 1.26, "interface_energy_with_no_reservoir_J_per_m2": 1.95, "values_are": "means over the cells", "cells_without_a_result": 0, "barrier_standard_error_eV": 0.18, "barrier_standard_error_is": "from these cells' scatter", "chemical_potentials_against_the_elements_eV": {"Cd": -0.81, "S": -0.81, "Re": 0.0}, "cells": [{"contact_face": "(10-11)", "contact_strains_percent": [4.8, -3.4], "area_angstrom2": 56.5, "formula": "Cd21Re56S27", "electron_barrier_eV": -0.13, "hole_barrier_eV": 2.29, "interface_energy_J_per_m2": 1.27, "rough_electron_barriers_at_the_semiconductors_upper_and_lower_faces_from_the_field_in_its_middle_eV": [0.13, -0.38], "depth_of_the_deepest_atom_whose_bonding_differs_from_the_bulks_angstrom": 5.0, "k_mesh": [4, 4, 1], "largest_force_eV_per_angstrom": 0.1, "relaxation_settled": true, "thickest_mixed_layer_angstrom": 0.0, "contact_atoms": 56, "contact_atoms_over_3.6_angstrom_from_the_semiconductors": 37, "structure_from_the_learned_potential": {"lattice_angstrom": [[0.0, 6.778, 0.0], [-8.341, 0.0, 0.0], [2.454, 2.866, 36.189]], "species": ["Re", "Re", "Re", "Re", "Re", "Re", "Re", "Re", "Re", "Re", "Re", "Re", "Re", "Re", "Re", "Re", "S", "S", "S", "S", "Cd", "S", "Cd", "Cd", "S", "Cd", "S", "Cd", "S", "Cd", "S", "Cd", "S", "Cd", "S", "Cd", "S", "Cd", "S", "Cd", "S", "Cd", "S", "Cd", "S", "Cd", "S", "Cd", "S", "Cd", "S", "Cd", "S", "Cd", "S", "Cd", "Cd", "S", "S", "Cd", "S", "S", "S", "S", "Re", "Re", "Re", "Re", "Re", "Re", "Re", "Re", "Re", "Re", "Re", "Re", "Re", "Re", "Re", "Re", "Re", "Re", "Re", "Re", "Re", "Re", "Re", "Re", "Re", "Re", "Re", "Re", "Re", "Re", "Re", "Re", "Re", "Re", "Re", "Re", "Re", "Re", "Re", "Re"], "cartesian_positions_angstrom": [[-4.517, 1.605, -13.676], [-0.355, 4.996, -13.68], [-6.649, 3.261, -13.657], [-2.494, 6.626, -13.637], [-8.36, 0.977, -13.407], [-4.178, 4.357, -13.373], [-6.18, 6.152, -13.282], [-2.01, 2.773, -13.261], [-6.343, 1.494, -11.653], [-2.16, 4.886, -11.577], [-4.235, 6.556, -11.519], [-0.045, 3.202, -11.521], [-1.799, 0.932, -11.339], [-5.966, 4.311, -11.368], [-8.003, 5.941, -11.311], [-3.83, 2.546, -11.272], [-8.165, 1.248, -10.044], [-3.995, 4.609, -10.014], [-5.028, 1.138, -9.739], [-0.723, 4.57, -9.687], [-2.251, 0.75, -8.554], [-6.294, 4.225, -7.921], [-6.274, 6.727, -7.576], [-8.018, 3.206, -6.486], [-8.486, 0.775, -6.652], [-4.619, 3.201, -6.447], [-4.022, 0.794, -6.611], [-4.17, 0.003, -4.214], [-4.17, 4.226, -4.214], [-8.341, 0.003, -4.214], [-8.341, 4.226, -4.214], [-6.256, 3.392, -3.01], [-6.256, 0.837, -3.01], [-2.085, 3.392, -3.01], [-2.085, 0.837, -3.01], [-2.085, 0.003, -0.602], [-2.085, 4.226, -0.602], [-6.256, 0.003, -0.602], [-6.256, 4.226, -0.602], [-4.17, 3.392, 0.602], [-4.17, 0.837, 0.602], [-8.341, 3.392, 0.602], [-8.341, 0.837, 0.602], [-8.341, 0.003, 3.01], [-8.341, 4.226, 3.01], [-4.17, 0.003, 3.01], [-4.17, 4.226, 3.01], [-2.085, 3.392, 4.214], [-2.085, 0.837, 4.214], [-6.256, 3.392, 4.214], [-6.256, 0.837, 4.214], [-6.151, -0.003, 6.575], [-6.219, 4.206, 6.641], [-2.187, 0.028, 6.65], [-2.174, 4.219, 6.662], [-0.031, 3.266, 7.427], [-4.205, 3.1, 7.724], [-8.29, 0.803, 7.738], [-4.205, 0.652, 7.929], [-7.511, 0.888, 10.084], [-2.22, 6.46, 10.403], [-4.618, 2.909, 10.522], [-6.951, 4.821, 10.516], [-1.484, 2.955, 10.764], [-7.873, 3.271, 12.097], [-5.73, 1.562, 12.11], [-1.604, 5.009, 12.137], [-3.756, 6.7, 12.153], [-1.263, 0.936, 12.252], [-5.397, 4.311, 12.27], [-3.265, 2.701, 12.431], [-7.437, 6.057, 12.47], [-3.397, 4.814, 14.039], [-7.578, 1.43, 14.088], [-1.255, 3.142, 14.185], [-5.492, 6.496, 14.171], [-2.969, 0.898, 14.412], [-7.13, 4.272, 14.448], [-0.895, 5.96, 14.466], [-5.085, 2.558, 14.474], [-5.13, 4.728, 16.242], [-7.222, 6.428, 16.225], [-0.964, 1.347, 16.23], [-3.061, 3.044, 16.22], [-6.838, 2.477, 16.564], [-0.57, 4.194, 16.586], [-2.671, 5.865, 16.552], [-4.738, 0.807, 16.58], [-6.898, 4.634, 18.324], [-0.653, 6.325, 18.319], [-2.731, 1.239, 18.314], [-4.815, 2.937, 18.322], [-0.263, 2.393, 18.66], [-2.336, 4.088, 18.661], [-4.425, 5.786, 18.66], [-6.512, 0.694, 18.661], [-0.32, 4.548, 20.435], [-2.413, 6.227, 20.391], [-4.498, 1.156, 20.422], [-6.592, 2.831, 20.386], [-2.034, 2.285, 20.739], [-4.093, 3.997, 20.763], [-6.204, 5.678, 20.743], [-8.267, 0.603, 20.761]]}, "structure_relaxed_in_r2scan": {"lattice_angstrom": [[0.0, 6.778, 0.0], [-8.341, 0.0, 0.0], [2.498, 2.796, 36.244]], "species": ["Re", "Re", "Re", "Re", "Re", "Re", "Re", "Re", "Re", "Re", "Re", "Re", "Re", "Re", "Re", "Re", "S", "S", "S", "S", "Cd", "S", "Cd", "Cd", "S", "Cd", "S", "Cd", "S", "Cd", "S", "Cd", "S", "Cd", "S", "Cd", "S", "Cd", "S", "Cd", "S", "Cd", "S", "Cd", "S", "Cd", "S", "Cd", "S", "Cd", "S", "Cd", "S", "Cd", "S", "Cd", "Cd", "S", "S", "Cd", "S", "S", "S", "S", "Re", "Re", "Re", "Re", "Re", "Re", "Re", "Re", "Re", "Re", "Re", "Re", "Re", "Re", "Re", "Re", "Re", "Re", "Re", "Re", "Re", "Re", "Re", "Re", "Re", "Re", "Re", "Re", "Re", "Re", "Re", "Re", "Re", "Re", "Re", "Re", "Re", "Re", "Re", "Re"], "cartesian_positions_angstrom": [[-4.519, 1.639, -13.7], [-0.361, 5.028, -13.711], [-6.654, 3.323, -13.686], [-2.485, 6.695, -13.658], [-8.352, 0.991, -13.423], [-4.174, 4.352, -13.396], [-6.194, 6.138, -13.411], [-2.019, 2.777, -13.404], [-6.325, 1.475, -11.72], [-2.152, 4.897, -11.63], [-4.302, 6.48, -11.61], [-0.096, 3.134, -11.641], [-1.824, 0.933, -11.377], [-6.004, 4.284, -11.394], [-7.952, 5.941, -11.37], [-3.8, 2.529, -11.312], [-8.154, 1.222, -10.11], [-3.976, 4.607, -10.067], [-5.035, 1.125, -9.82], [-0.694, 4.536, -9.792], [-2.306, 0.759, -8.624], [-6.3, 4.257, -7.917], [-6.302, 6.78, -7.666], [-8.039, 3.217, -6.526], [-8.494, 0.785, -6.63], [-4.605, 3.228, -6.482], [-4.056, 0.81, -6.593], [-4.17, 0.003, -4.214], [-4.17, 4.226, -4.214], [-8.341, 0.003, -4.214], [-8.341, 4.226, -4.214], [-6.256, 3.392, -3.01], [-6.256, 0.837, -3.01], [-2.085, 3.392, -3.01], [-2.085, 0.837, -3.01], [-2.085, 0.003, -0.602], [-2.085, 4.226, -0.602], [-6.256, 0.003, -0.602], [-6.256, 4.226, -0.602], [-4.17, 3.392, 0.602], [-4.17, 0.837, 0.602], [-8.341, 3.392, 0.602], [-8.341, 0.837, 0.602], [-8.341, 0.003, 3.01], [-8.341, 4.226, 3.01], [-4.17, 0.003, 3.01], [-4.17, 4.226, 3.01], [-2.085, 3.392, 4.214], [-2.085, 0.837, 4.214], [-6.256, 3.392, 4.214], [-6.256, 0.837, 4.214], [-6.171, -0.008, 6.586], [-6.208, 4.206, 6.634], [-2.186, 0.029, 6.672], [-2.18, 4.221, 6.659], [-0.026, 3.307, 7.474], [-4.198, 3.134, 7.819], [-8.299, 0.83, 7.705], [-4.218, 0.667, 7.903], [-7.569, 0.955, 10.097], [-2.164, 6.553, 10.387], [-4.627, 2.942, 10.535], [-6.937, 4.872, 10.511], [-1.496, 3.006, 10.804], [-7.849, 3.302, 12.068], [-5.741, 1.582, 12.094], [-1.645, 5.059, 12.143], [-3.795, 6.681, 12.086], [-1.269, 0.975, 12.304], [-5.335, 4.403, 12.267], [-3.279, 2.773, 12.457], [-7.407, 6.107, 12.465], [-3.405, 4.874, 14.118], [-7.59, 1.462, 14.149], [-1.283, 3.155, 14.154], [-5.529, 6.515, 14.191], [-3.003, 0.883, 14.366], [-7.157, 4.239, 14.412], [-0.918, 5.964, 14.447], [-5.122, 2.544, 14.441], [-5.132, 4.759, 16.237], [-7.231, 6.459, 16.237], [-0.978, 1.389, 16.236], [-3.08, 3.059, 16.203], [-6.842, 2.465, 16.566], [-0.564, 4.188, 16.561], [-2.656, 5.866, 16.555], [-4.724, 0.805, 16.574], [-6.896, 4.652, 18.323], [-0.654, 6.345, 18.332], [-2.726, 1.267, 18.322], [-4.818, 2.957, 18.327], [-0.226, 2.355, 18.658], [-2.334, 4.019, 18.641], [-4.406, 5.73, 18.652], [-6.501, 0.627, 18.658], [-0.314, 4.517, 20.421], [-2.407, 6.192, 20.412], [-4.484, 1.126, 20.407], [-6.583, 2.81, 20.421], [-1.994, 2.207, 20.737], [-4.06, 3.936, 20.758], [-6.165, 5.605, 20.736], [-8.243, 0.548, 20.77]]}}, {"contact_face": "(0001)", "contact_strains_percent": [0.8, -5.4], "area_angstrom2": 56.5, "formula": "Cd22Re63S28", "electron_barrier_eV": 0.24, "hole_barrier_eV": 1.93, "interface_energy_J_per_m2": 1.25, "depth_of_the_deepest_atom_whose_bonding_differs_from_the_bulks_angstrom": 3.5, "k_mesh": [4, 4, 1], "largest_force_eV_per_angstrom": 0.112, "relaxation_settled": true, "thickest_mixed_layer_angstrom": 0.0, "contact_atoms": 63, "contact_atoms_over_3.6_angstrom_from_the_semiconductors": 45, "structure_from_the_learned_potential": {"lattice_angstrom": [[4.17, 6.778, 0.0], [-4.17, 6.778, 0.0], [-0.679, -3.214, 37.992]], "species": ["Re", "Re", "Re", "Re", "Re", "Re", "Re", "Re", "Re", "Re", "Re", "Re", "Re", "Re", "Re", "Re", "Re", "Re", "S", "S", "S", "S", "Cd", "S", "Cd", "S", "Cd", "Cd", "S", "Cd", "S", "Cd", "S", "Cd", "S", "Cd", "S", "Cd", "S", "Cd", "S", "Cd", "S", "Cd", "S", "Cd", "S", "Cd", "S", "Cd", "S", "Cd", "S", "Cd", "S", "Cd", "S", "Cd", "S", "Cd", "S", "Cd", "S", "Cd", "S", "S", "S", "S", "Re", "Re", "Re", "Re", "Re", "Re", "Re", "Re", "Re", "Re", "Re", "Re", "Re", "Re", "Re", "Re", "Re", "Re", "Re", "Re", "Re", "Re", "Re", "Re", "Re", "Re", "Re", "Re", "Re", "Re", "Re", "Re", "Re", "Re", "Re", "Re", "Re", "Re", "Re", "Re", "Re", "Re", "Re", "Re", "Re"], "cartesian_positions_angstrom": [[-1.501, 10.098, -14.57], [1.288, 10.098, -14.53], [1.279, 5.606, -14.521], [-1.516, 5.611, -14.449], [-0.122, 3.31, -14.454], [-0.112, 12.374, -14.439], [-0.12, 7.856, -14.364], [2.677, 7.842, -14.342], [-2.909, 7.844, -14.299], [1.299, 4.069, -12.376], [-1.503, 4.076, -12.347], [-0.113, 10.781, -12.328], [-0.137, 6.328, -12.26], [1.28, 8.6, -12.234], [-1.504, 8.596, -12.217], [2.606, 6.255, -12.144], [-0.126, 1.789, -12.072], [-2.84, 6.316, -12.038], [-0.014, 3.611, -10.522], [-0.164, 12.169, -10.438], [2.483, 7.77, -10.355], [-1.37, 7.151, -10.343], [1.264, 10.088, -9.805], [2.056, 4.11, -7.939], [-2.037, 6.66, -7.766], [-2.181, 4.125, -7.633], [2.157, 6.554, -7.678], [0.072, 3.382, -6.624], [0.053, 0.807, -6.666], [-0.21, 10.128, -6.543], [0.051, 7.567, -6.669], [0.0, 0.003, -4.214], [0.0, 11.004, -4.214], [0.0, 6.781, -4.214], [0.0, 4.226, -4.214], [2.085, 3.392, -3.01], [-2.085, 7.615, -3.01], [-2.085, 3.392, -3.01], [2.085, 7.615, -3.01], [-2.085, 6.781, -0.602], [-2.085, 4.226, -0.602], [2.085, 6.781, -0.602], [2.085, 4.226, -0.602], [0.0, 10.169, 0.602], [0.0, 7.615, 0.602], [0.0, 3.392, 0.602], [0.0, 0.837, 0.602], [0.0, 6.781, 3.01], [0.0, 4.226, 3.01], [0.0, 0.003, 3.01], [0.0, 11.004, 3.01], [-2.085, 3.392, 4.214], [2.085, 7.615, 4.214], [2.085, 3.392, 4.214], [-2.085, 7.615, 4.214], [2.23, 6.764, 6.567], [2.059, 4.196, 6.643], [-2.192, 6.772, 6.618], [-2.083, 4.196, 6.676], [-0.008, 3.129, 7.646], [0.037, 7.565, 7.64], [-0.021, 10.109, 7.758], [-0.008, 0.691, 7.949], [0.516, 6.789, 9.885], [0.496, 3.989, 10.336], [-0.654, 10.863, 10.355], [2.029, 9.008, 10.436], [-2.262, 6.834, 10.572], [-2.161, 9.945, 11.972], [0.564, 9.875, 12.096], [-0.749, 3.101, 12.113], [1.996, 7.6, 12.339], [0.588, 5.371, 12.32], [-0.79, 12.174, 12.33], [-0.823, 7.64, 12.349], [-3.586, 7.641, 12.363], [-2.186, 5.309, 12.381], [1.99, 4.619, 14.375], [-0.797, 9.169, 14.468], [0.578, 11.403, 14.449], [-0.775, 4.625, 14.46], [1.985, 9.166, 14.477], [0.606, 2.394, 14.477], [-2.185, 6.895, 14.494], [0.589, 6.9, 14.541], [3.378, 6.906, 14.571], [-0.794, 3.101, 16.741], [-3.567, 7.638, 16.773], [-2.188, 5.361, 16.742], [1.98, 7.64, 16.774], [-0.802, 12.134, 16.751], [0.594, 9.881, 16.74], [0.602, 5.359, 16.752], [-2.185, 9.894, 16.743], [-0.801, 7.636, 16.768], [-0.793, 4.642, 18.991], [0.599, 2.387, 19.019], [-2.182, 6.89, 19.019], [1.984, 9.164, 19.029], [3.375, 6.891, 18.999], [0.594, 11.418, 19.006], [0.597, 6.891, 19.014], [1.992, 4.641, 19.03], [-0.794, 9.162, 18.999], [-0.8, 3.117, 21.277], [-3.587, 7.629, 21.244], [-2.191, 5.346, 21.268], [1.994, 7.634, 21.259], [-0.793, 12.135, 21.294], [0.592, 9.895, 21.287], [0.597, 5.349, 21.273], [-2.173, 9.889, 21.285], [-0.79, 7.637, 21.251]]}, "structure_relaxed_in_r2scan": {"lattice_angstrom": [[4.17, 6.778, 0.0], [-4.17, 6.778, 0.0], [-0.672, -3.203, 38.057]], "species": ["Re", "Re", "Re", "Re", "Re", "Re", "Re", "Re", "Re", "Re", "Re", "Re", "Re", "Re", "Re", "Re", "Re", "Re", "S", "S", "S", "S", "Cd", "S", "Cd", "S", "Cd", "Cd", "S", "Cd", "S", "Cd", "S", "Cd", "S", "Cd", "S", "Cd", "S", "Cd", "S", "Cd", "S", "Cd", "S", "Cd", "S", "Cd", "S", "Cd", "S", "Cd", "S", "Cd", "S", "Cd", "S", "Cd", "S", "Cd", "S", "Cd", "S", "Cd", "S", "S", "S", "S", "Re", "Re", "Re", "Re", "Re", "Re", "Re", "Re", "Re", "Re", "Re", "Re", "Re", "Re", "Re", "Re", "Re", "Re", "Re", "Re", "Re", "Re", "Re", "Re", "Re", "Re", "Re", "Re", "Re", "Re", "Re", "Re", "Re", "Re", "Re", "Re", "Re", "Re", "Re", "Re", "Re", "Re", "Re", "Re", "Re"], "cartesian_positions_angstrom": [[-1.531, 10.117, -14.616], [1.284, 10.124, -14.615], [1.242, 5.615, -14.584], [-1.526, 5.618, -14.467], [-0.127, 3.317, -14.408], [-0.132, 12.371, -14.359], [-0.133, 7.881, -14.374], [2.652, 7.839, -14.404], [-2.906, 7.848, -14.387], [1.289, 4.096, -12.361], [-1.501, 4.065, -12.349], [-0.109, 10.812, -12.358], [-0.148, 6.334, -12.318], [1.296, 8.614, -12.323], [-1.523, 8.623, -12.297], [2.553, 6.261, -12.13], [-0.118, 1.759, -12.124], [-2.814, 6.321, -12.069], [0.006, 3.557, -10.531], [-0.16, 12.184, -10.448], [2.404, 7.783, -10.334], [-1.344, 7.189, -10.365], [1.286, 10.108, -9.809], [2.081, 4.083, -7.927], [-2.038, 6.7, -7.822], [-2.157, 4.167, -7.605], [2.158, 6.537, -7.694], [0.076, 3.372, -6.635], [0.052, 0.806, -6.664], [-0.166, 10.119, -6.549], [0.06, 7.562, -6.662], [0.0, 0.003, -4.214], [0.0, 11.004, -4.214], [0.0, 6.781, -4.214], [0.0, 4.226, -4.214], [2.085, 3.392, -3.01], [-2.085, 7.615, -3.01], [-2.085, 3.392, -3.01], [2.085, 7.615, -3.01], [-2.085, 6.781, -0.602], [-2.085, 4.226, -0.602], [2.085, 6.781, -0.602], [2.085, 4.226, -0.602], [0.0, 10.169, 0.602], [0.0, 7.615, 0.602], [0.0, 3.392, 0.602], [0.0, 0.837, 0.602], [0.0, 6.781, 3.01], [0.0, 4.226, 3.01], [0.0, 0.003, 3.01], [0.0, 11.004, 3.01], [-2.085, 3.392, 4.214], [2.085, 7.615, 4.214], [2.085, 3.392, 4.214], [-2.085, 7.615, 4.214], [2.196, 6.755, 6.574], [2.058, 4.188, 6.633], [-2.195, 6.752, 6.622], [-2.085, 4.187, 6.67], [-0.009, 3.112, 7.657], [0.014, 7.56, 7.65], [-0.019, 10.1, 7.778], [-0.02, 0.668, 7.934], [0.558, 6.747, 9.915], [0.446, 4.019, 10.264], [-0.6, 10.944, 10.313], [2.028, 8.979, 10.399], [-2.246, 6.8, 10.64], [-2.157, 9.963, 11.829], [0.552, 9.87, 12.058], [-0.754, 3.116, 12.071], [2.009, 7.614, 12.362], [0.571, 5.358, 12.415], [-0.775, 12.177, 12.396], [-0.818, 7.691, 12.382], [-3.59, 7.68, 12.366], [-2.176, 5.258, 12.439], [1.996, 4.648, 14.406], [-0.794, 9.206, 14.532], [0.567, 11.429, 14.491], [-0.778, 4.66, 14.557], [1.989, 9.199, 14.438], [0.608, 2.432, 14.439], [-2.189, 6.915, 14.484], [0.597, 6.937, 14.523], [3.376, 6.952, 14.605], [-0.803, 3.085, 16.747], [-3.545, 7.633, 16.773], [-2.191, 5.369, 16.804], [1.964, 7.624, 16.794], [-0.794, 12.133, 16.765], [0.621, 9.886, 16.781], [0.602, 5.372, 16.804], [-2.202, 9.904, 16.805], [-0.807, 7.62, 16.755], [-0.788, 4.649, 18.968], [0.597, 2.401, 19.075], [-2.184, 6.909, 19.059], [1.987, 9.174, 19.077], [3.384, 6.917, 18.923], [0.58, 11.434, 19.082], [0.579, 6.928, 19.052], [1.989, 4.67, 19.126], [-0.805, 9.177, 18.946], [-0.812, 3.122, 21.305], [-3.616, 7.609, 21.277], [-2.191, 5.355, 21.29], [2.011, 7.606, 21.281], [-0.794, 12.138, 21.33], [0.576, 9.878, 21.263], [0.584, 5.347, 21.294], [-2.174, 9.874, 21.268], [-0.792, 7.636, 21.294]]}}], "notes_on_the_results": {"notes": ["in cells 1 and 2 the two interfaces together are rich in the semiconductor's anions, as the search could choose among a face's endings and add atoms; a real contact with fewer to draw on could have another barrier", "at electron barriers under 0.18 eV the Fermi level is inside r²SCAN's own conduction band, whose electrons may hold the barrier up", "the search could add or remove atoms at the chemical potentials given, as if from a reservoir, and the interface energy includes what that gained; had the two crystals been their only source, with pure elements left over, the same cells would give 1.95 J/m², or less if those elements reacted in turn", "the calculated gap is 0.2 to 0.4 eV narrower than the measured one"]}, "run_times": ["structure search with the learned potential PET-MAD, 2 runs (104 to 113 atoms): 497 to 769 s each on 16 vCPUs (AMD EPYC, Intel Xeon).", "r²SCAN relaxation in our DFT code, 2 runs (104 to 113 atoms): 214 to 379 s each on 16 vCPUs (Intel Xeon).", "r²SCAN single point in our DFT code (104 atoms): 527 s on 16 vCPUs (Intel Xeon).", "r²SCAN single point in our DFT code (113 atoms): 235 s on 16 vCPUs (AMD EPYC)."]}